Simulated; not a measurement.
{"formula": "Ti4Rh3Pd2", "space_group": "C2/m", "property": "relaxed structure and formation energy", "method": {"name": "r²SCAN", "program": "dft", "known_error": "On alloys and other crystals with few anions or none in our tests, it missed measured formation enthalpies by 0.05 eV per atom and volumes by 1.5% on average. Its competing phases and elements may have used any of our builds. Put on one zero, their energies agreed within 0.13 meV per atom in nine of ten, but about one magnetic run in fifty ended in another state."}, "notes": ["A learned potential took the relaxation's first steps, and DFT finished it. No distortion of lower symmetry was looked for, except any that an order of spins or orbitals brings, so the crystal may be unstable against one.", "The hull is built from a list of measured and predicted phases of these elements, in the same method. Most of those were relaxed by a learned potential and then loosely by DFT, which in a few left the potential's cell as it was.", "In our tests the cohesive energies of 22 transition metals missed by 0.4 eV per atom on average, and a compound carries its elements' errors in proportion.", "The states at the Fermi level are averaged over about 0.1 eV.", "A label such as Ti1 counts that element's sites, in the structure's order.", "The formation energy is relative to ω-Ti (lower in r²SCAN than its usual form), fcc Rh and fcc Pd (ferromagnetic in r²SCAN, unlike the real metal; the moments lower that metal by about 10 meV per Pd atom).", "Our list of phases has no other structure of this formula, so none was compared."], "values": {"formation_energy_eV_per_atom": -0.656, "energy_above_hull_meV_per_atom": 103, "cohesive_energy_eV_per_atom": 5.46, "band_gap_eV": 0.0, "states_at_fermi_level_per_eV_per_atom": 0.59, "unenhanced_sommerfeld_coefficient_mJ_per_K2_per_mol_of_atoms": 1.39, "density_g_per_cm3": 8.75, "volume_Å3_per_atom": 15.04, "magnetic_order": "none", "dimensions_of_bonding": 3, "is_polar": false, "nearest_neighbours_Å": {"Ti–Rh": 2.45, "Ti–Pd": 2.64}, "neighbours": {"Ti1": "6 Rh at 2.57 to 2.86 Å, 3 Ti (1 at 2.64 and 2 at 2.98 Å) and 3 Pd (2 at 2.69 and 1 at 2.97 Å) [cuboctahedron]", "Ti2": "4 Rh (1 at 2.45, 2 at 2.67 and 1 at 2.87 Å), 4 Pd (2 at 2.64, 1 at 2.68 and 1 at 2.72 Å) and 4 Ti (2 at 2.98 and 2 at 3.06 Å)", "Rh1": "8 Ti (4 at 2.67, 2 at 2.79 and 2 at 2.87 Å) and 4 Pd at 2.89 Å [cuboctahedron]", "Rh2": "6 Ti at 2.45 to 2.86 Å, 3 Rh (1 at 2.74 and 2 at 2.97 Å) and 3 Pd (2 at 2.85 and 1 at 3.04 Å)", "Pd": "7 Ti at 2.64 to 2.97 Å and 5 Rh (2 at 2.85, 2 at 2.89 and 1 at 3.04 Å)"}, "lowest_mixture_of_other_formulas": [{"formula": "TiRh", "space_group": "Cmcm", "share_of_atoms": 0.667, "formation_energy_eV_per_atom": -0.814, "structure_is_by_analogy": true}, {"formula": "TiPd2", "space_group": "Immm", "share_of_atoms": 0.333, "formation_energy_eV_per_atom": -0.649, "structure_is_from": "the Materials Project"}], "energy_above_that_mixture_meV_per_atom": 103}, "structure": {"cell": {"a": 8.319, "b": 4.044, "c": 8.164, "beta": 99.72}, "sites": [["Ti", "4i", 0.0289, 0, 0.346], ["Ti", "4i", 0.3444, 0, 0.1199], ["Rh", "2a", 0, 0, 0], ["Rh", "4i", 0.3417, 0, 0.4199], ["Pd", "4i", 0.3253, 0, 0.7888]], "relaxed_in": "r²SCAN", "before_relaxation": {"source": "a calculated one from the Alexandria database", "space_group": "C2/m", "cell": {"a": 8.385, "b": 4.072, "c": 8.198, "beta": 100.34}, "sites": [["Ti", "4i", 0.0271, 0, 0.3456], ["Ti", "4i", 0.3436, 0, 0.1188], ["Rh", "2a", 0, 0, 0], ["Rh", "4i", 0.3412, 0, 0.4218], ["Pd", "4i", 0.3264, 0, 0.7873]]}}, "notes_on_the_results": {"notes": ["No lower state came from starting with parallel or opposed spins."]}, "run_times": {"relaxation_and_ground_state": ["The learned potential PET-MAD, first guess at the structure, which DFT may not use (9 atoms): 14 s on 4 vCPUs (AMD EPYC).", "r²SCAN single point, 3 runs (9 atoms): from 18 s (288 k-points, light settings) to 22 s (72 k-points, spin-polarised) on 4 vCPUs (Intel Xeon), summing to 58 s.", "r²SCAN single point, 9 runs: from 8 s (9 atoms, 288 k-points, spin-polarised, light settings) to 34 s (18 atoms, 144 k-points, spin-polarised, light settings) on 16 vCPUs, summing to 2.1 min.", "r²SCAN relaxation (9 atoms, 300 k-points, 6 steps): 9 s on 16 vCPUs (AMD EPYC).", "r²SCAN single point with band energies (9 atoms, 320 k-points, bands at 414 k-points): 13 s on 16 vCPUs (AMD EPYC).", "Together these used 45 vCPU-minutes."]}}